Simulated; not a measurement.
{"material": "amorphous Tm₀.₇Sc₀.₃O₀.₉₁N₀.₃₉ on GaN", "family": "amorphous insulators on GaN and silicon carbide", "design": {"channel": "GaN", "host": "Tm", "guest": "Sc", "share": 0.3, "nitrogen": 0.3}, "what": "one periodic stack of amorphous Tm₀.₇Sc₀.₃O₀.₉₁N₀.₃₉ and GaN(0001), with two interfaces", "formula": "Ga120Sc14Tm33H18N141O48", "method": "Quenched from the melt with the learned potential PET-MAD, and partly relaxed in r²SCAN (our DFT code) with the channel's inner planes held. The barriers use this stack's line-up, HSE06 edges for the channel, and dielectric-dependent PBE0 edges for the vibrating glass. The channel is two mirrored halves, whose backs are capped with hydrogen and face each other across a gap.", "check_against_measurements": {"summary": "Barriers for holes were compared with 18 photoemission values from three groups, mostly of simple oxides on GaN. A change of insulator within one group's values was 0.63 eV off, against 1.03 eV for predicting no change, but among the metal oxides alone it was hardly better than predicting no change. Barriers for electrons failed the same check (1.6 eV off, no better than no change), and oxynitrides, the interface's own dipole and the other properties are unchecked.", "properties": {"barrier for holes": {"bar": "missed, with an error in a change of 0.63 eV, where 0.5 was allowed and predicting no change gives 1.03", "least_change_taken_as_resolved": "0.65 eV"}}, "failed": {"barrier for electrons": "an error in a change of 1.63 eV, against a bar of 0.50 and 1.60 for predicting no change"}}, "known_limit": "Against 12 measured cases on GaN and SiC, ten of this method's conduction edges were within about 0.8 eV, as often high as low. MgO's was about 3 eV too low, and that of an oxide of Al and Ti 1.5 eV too high. So a change in the barrier for electrons between insulators was no better than predicting none. Where our DFT code holds a lanthanide's 4f shell in the core, it uses pslibrary's PAW files with an added f projector. That projector was set by agreement with VASP, so a repeat in VASP isn't wholly independent.", "caveats": ["The learned potential treated Tm as Lu. DFT has Tm with its 4f shell in the core, so the edges leave out any 4f levels.", "By our own rule, a cell is partly crystallised if its cations' strongest Bragg peak is over half a perfect crystal's. Glassy ones have 0.15 to 0.4 of it, and some lie between.", "The hybrid's gaps of these glasses can miss those of real films by about 2 eV either way. Silica's is 9.9 eV against a measured 8.9 (Afanas'ev and Stesmans, 2000), and MgO's barriers on GaN are 2.3 eV for holes and 0.1 for electrons, against a measured 1.2 and 2.8 (Supardan and colleagues, 2019)."], "quench_ps": 13.8, "partly_crystallised": false, "strongest_bragg_peak_of_the_cations": 0.196, "barriers_ev": {"electrons": 1.045, "holes": -0.387}, "r2scan_gap_at_one_k_point_ev": 1.058, "largest_force_left_ev_angstrom": 0.065, "structure_from_learned_potential": {"lattice_angstrom": [[9.567, 5.524, 0.0], [-9.567, 5.524, 0.0], [0.0, 0.0, 47.316]], "sites_fractional": [["Ga", 0.0011, 0.5001, 0.5848], ["Ga", 0.1645, 0.8357, 0.5927], ["Ga", 0.0171, 0.011, 0.5964], ["Ga", 0.1655, 0.3391, 0.5907], ["Ga", 0.3388, 0.6748, 0.5941], ["Ga", 0.3409, 0.1796, 0.5876], ["Ga", 0.4922, 0.4861, 0.5939], ["Ga", 0.671, 0.8405, 0.5863], ["Ga", 0.4957, 0.0166, 0.5969], ["Ga", 0.6768, 0.3388, 0.5952], ["Ga", 0.8348, 0.6744, 0.598], ["Ga", 0.8283, 0.1538, 0.5953], ["N", 0.1705, 0.6691, 0.5792], ["N", 0.3291, 0.0031, 0.5785], ["N", 0.172, 0.1767, 0.5778], ["N", 0.336, 0.5074, 0.5795], ["N", 0.5026, 0.8466, 0.581], ["N", 0.5144, 0.3365, 0.5772], ["N", 0.661, 0.6637, 0.5812], ["N", 0.8452, 0.0005, 0.5784], ["N", 0.6694, 0.1694, 0.5808], ["N", 0.8368, 0.5088, 0.5801], ["N", 0.9985, 0.8365, 0.5804], ["N", 0.9909, 0.3273, 0.5783], ["Ga", 0.1689, 0.6687, 0.5372], ["Ga", 0.3333, 0.9997, 0.5376], ["Ga", 0.1659, 0.1666, 0.5371], ["Ga", 0.3344, 0.5014, 0.5382], ["Ga", 0.4989, 0.8356, 0.5382], ["Ga", 0.5027, 0.3343, 0.5368], ["Ga", 0.6664, 0.6646, 0.5385], ["Ga", 0.837, 0.0021, 0.5374], ["Ga", 0.6669, 0.1671, 0.5393], ["Ga", 0.831, 0.501, 0.538], ["Ga", 0.9989, 0.8338, 0.5392], ["Ga", 0.9981, 0.3304, 0.537], ["N", 0.0, 0.5, 0.5246], ["N", 0.1667, 0.8333, 0.5246], ["N", 0.0, 0.0, 0.5246], ["N", 0.1667, 0.3333, 0.5246], ["N", 0.3333, 0.6667, 0.5246], ["N", 0.3333, 0.1667, 0.5246], ["N", 0.5, 0.5, 0.5246], ["N", 0.6667, 0.8333, 0.5246], ["N", 0.5, 0.0, 0.5246], ["N", 0.6667, 0.3333, 0.5246], ["N", 0.8333, 0.6667, 0.5246], ["N", 0.8333, 0.1667, 0.5246], ["Ga", 0.0, 0.5, 0.4832], ["Ga", 0.1667, 0.8333, 0.4832], ["Ga", 0.0, 0.0, 0.4832], ["Ga", 0.1667, 0.3333, 0.4832], ["Ga", 0.3333, 0.6667, 0.4832], ["Ga", 0.3333, 0.1667, 0.4832], ["Ga", 0.5, 0.5, 0.4832], ["Ga", 0.6667, 0.8333, 0.4832], ["Ga", 0.5, 0.0, 0.4832], ["Ga", 0.6667, 0.3333, 0.4832], ["Ga", 0.8333, 0.6667, 0.4832], ["Ga", 0.8333, 0.1667, 0.4832], ["N", 0.1667, 0.6667, 0.4697], ["N", 0.3333, 1.0, 0.4697], ["N", 0.1667, 0.1667, 0.4697], ["N", 0.3333, 0.5, 0.4697], ["N", 0.5, 0.8333, 0.4697], ["N", 0.5, 0.3333, 0.4697], ["N", 0.6667, 0.6667, 0.4697], ["N", 0.8333, 1.0, 0.4697], ["N", 0.6667, 0.1667, 0.4697], ["N", 0.8333, 0.5, 0.4697], ["N", 0.0, 0.8333, 0.4697], ["N", 1.0, 0.3333, 0.4697], ["Ga", 0.1667, 0.6667, 0.4283], ["Ga", 0.3333, 1.0, 0.4283], ["Ga", 0.1667, 0.1667, 0.4283], ["Ga", 0.3333, 0.5, 0.4283], ["Ga", 0.5, 0.8333, 0.4283], ["Ga", 0.5, 0.3333, 0.4283], ["Ga", 0.6667, 0.6667, 0.4283], ["Ga", 0.8333, 1.0, 0.4283], ["Ga", 0.6667, 0.1667, 0.4283], ["Ga", 0.8333, 0.5, 0.4283], ["Ga", 0.0, 0.8333, 0.4283], ["Ga", 1.0, 0.3333, 0.4283], ["N", 0.0, 0.5, 0.4148], ["N", 0.1667, 0.8333, 0.4148], ["N", 0.0, 0.0, 0.4148], ["N", 0.1667, 0.3333, 0.4148], ["N", 0.3333, 0.6667, 0.4148], ["N", 0.3333, 0.1667, 0.4148], ["N", 0.5, 0.5, 0.4148], ["N", 0.6667, 0.8333, 0.4148], ["N", 0.5, 0.0, 0.4148], ["N", 0.6667, 0.3333, 0.4148], ["N", 0.8333, 0.6667, 0.4148], ["N", 0.8333, 0.1667, 0.4148], ["Ga", 0.0, 0.5, 0.3734], ["Ga", 0.1667, 0.8333, 0.3734], ["Ga", 0.0, 0.0, 0.3734], ["Ga", 0.1667, 0.3333, 0.3734], ["Ga", 0.3333, 0.6667, 0.3734], ["Ga", 0.3333, 0.1667, 0.3734], ["Ga", 0.5, 0.5, 0.3734], ["Ga", 0.6667, 0.8333, 0.3734], ["Ga", 0.5, 0.0, 0.3734], ["Ga", 0.6667, 0.3333, 0.3734], ["Ga", 0.8333, 0.6667, 0.3734], ["Ga", 0.8333, 0.1667, 0.3734], ["N", 0.1667, 0.6667, 0.3599], ["N", 0.3333, 1.0, 0.3599], ["N", 0.1667, 0.1667, 0.3599], ["N", 0.3333, 0.5, 0.3599], ["N", 0.5, 0.8333, 0.3599], ["N", 0.5, 0.3333, 0.3599], ["N", 0.6667, 0.6667, 0.3599], ["N", 0.8333, 1.0, 0.3599], ["N", 0.6667, 0.1667, 0.3599], ["N", 0.8333, 0.5, 0.3599], ["N", 0.0, 0.8333, 0.3599], ["N", 1.0, 0.3333, 0.3599], ["H", 0.3333, 1.0, 0.3383], ["H", 0.1667, 0.1667, 0.3383], ["H", 0.3333, 0.5, 0.3383], ["H", 0.5, 0.8333, 0.3383], ["H", 0.6667, 0.6667, 0.3383], ["H", 0.6667, 0.1667, 0.3383], ["H", 0.8333, 0.5, 0.3383], ["H", 0.0, 0.8333, 0.3383], ["H", 1.0, 0.3333, 0.3383], ["Ga", 0.011, 0.4966, 0.9957], ["Ga", 0.1613, 0.8312, 0.001], ["Ga", 0.9934, 0.9934, 0.0009], ["Ga", 0.1679, 0.3307, 0.0066], ["Ga", 0.3393, 0.6769, 0.0007], ["Ga", 0.3282, 0.1603, 0.9995], ["Ga", 0.521, 0.4991, 0.9994], ["Ga", 0.6661, 0.8345, 0.0005], ["Ga", 0.5007, 0.0095, 0.9999], ["Ga", 0.6718, 0.3506, 0.9997], ["Ga", 0.8189, 0.65, 0.0011], ["Ga", 0.8304, 0.16, 0.9954], ["N", 0.1676, 0.665, 0.0131], ["N", 0.3289, 0.9968, 0.014], ["N", 0.1633, 0.1616, 0.014], ["N", 0.3419, 0.5007, 0.0096], ["N", 0.5038, 0.8422, 0.014], ["N", 0.4934, 0.3244, 0.0143], ["N", 0.6654, 0.6708, 0.0154], ["N", 0.8313, 0.0003, 0.0139], ["N", 0.6722, 0.1774, 0.0114], ["N", 0.8486, 0.5001, 0.0139], ["N", 0.9891, 0.824, 0.0138], ["N", 0.9994, 0.3289, 0.0126], ["Ga", 0.1654, 0.6658, 0.0544], ["Ga", 0.3332, 0.9995, 0.0549], ["Ga", 0.1665, 0.1642, 0.0557], ["Ga", 0.3364, 0.5019, 0.055], ["Ga", 0.5015, 0.8355, 0.0549], ["Ga", 0.4992, 0.3315, 0.0551], ["Ga", 0.6672, 0.6682, 0.0558], ["Ga", 0.8329, 0.0006, 0.0546], ["Ga", 0.6682, 0.1687, 0.0536], ["Ga", 0.836, 0.4999, 0.0548], ["Ga", 0.9982, 0.8316, 0.0549], ["Ga", 0.9968, 0.3327, 0.0546], ["N", 0.0, 0.5, 0.0684], ["N", 0.1667, 0.8333, 0.0684], ["N", 0.0, 0.0, 0.0684], ["N", 0.1667, 0.3333, 0.0684], ["N", 0.3333, 0.6667, 0.0684], ["N", 0.3333, 0.1667, 0.0684], ["N", 0.5, 0.5, 0.0684], ["N", 0.6667, 0.8333, 0.0684], ["N", 0.5, 0.0, 0.0684], ["N", 0.6667, 0.3333, 0.0684], ["N", 0.8333, 0.6667, 0.0684], ["N", 0.8333, 0.1667, 0.0684], ["Ga", 0.0, 0.5, 0.1098], ["Ga", 0.1667, 0.8333, 0.1098], ["Ga", 0.0, 0.0, 0.1098], ["Ga", 0.1667, 0.3333, 0.1098], ["Ga", 0.3333, 0.6667, 0.1098], ["Ga", 0.3333, 0.1667, 0.1098], ["Ga", 0.5, 0.5, 0.1098], ["Ga", 0.6667, 0.8333, 0.1098], ["Ga", 0.5, 0.0, 0.1098], ["Ga", 0.6667, 0.3333, 0.1098], ["Ga", 0.8333, 0.6667, 0.1098], ["Ga", 0.8333, 0.1667, 0.1098], ["N", 0.1667, 0.6667, 0.1233], ["N", 0.3333, 1.0, 0.1233], ["N", 0.1667, 0.1667, 0.1233], ["N", 0.3333, 0.5, 0.1233], ["N", 0.5, 0.8333, 0.1233], ["N", 0.5, 0.3333, 0.1233], ["N", 0.6667, 0.6667, 0.1233], ["N", 0.8333, 1.0, 0.1233], ["N", 0.6667, 0.1667, 0.1233], ["N", 0.8333, 0.5, 0.1233], ["N", 0.0, 0.8333, 0.1233], ["N", 1.0, 0.3333, 0.1233], ["Ga", 0.1667, 0.6667, 0.1647], ["Ga", 0.3333, 1.0, 0.1647], ["Ga", 0.1667, 0.1667, 0.1647], ["Ga", 0.3333, 0.5, 0.1647], ["Ga", 0.5, 0.8333, 0.1647], ["Ga", 0.5, 0.3333, 0.1647], ["Ga", 0.6667, 0.6667, 0.1647], ["Ga", 0.8333, 1.0, 0.1647], ["Ga", 0.6667, 0.1667, 0.1647], ["Ga", 0.8333, 0.5, 0.1647], ["Ga", 0.0, 0.8333, 0.1647], ["Ga", 1.0, 0.3333, 0.1647], ["N", 0.0, 0.5, 0.1782], ["N", 0.1667, 0.8333, 0.1782], ["N", 0.0, 0.0, 0.1782], ["N", 0.1667, 0.3333, 0.1782], ["N", 0.3333, 0.6667, 0.1782], ["N", 0.3333, 0.1667, 0.1782], ["N", 0.5, 0.5, 0.1782], ["N", 0.6667, 0.8333, 0.1782], ["N", 0.5, 0.0, 0.1782], ["N", 0.6667, 0.3333, 0.1782], ["N", 0.8333, 0.6667, 0.1782], ["N", 0.8333, 0.1667, 0.1782], ["Ga", 0.0, 0.5, 0.2196], ["Ga", 0.1667, 0.8333, 0.2196], ["Ga", 0.0, 0.0, 0.2196], ["Ga", 0.1667, 0.3333, 0.2196], ["Ga", 0.3333, 0.6667, 0.2196], ["Ga", 0.3333, 0.1667, 0.2196], ["Ga", 0.5, 0.5, 0.2196], ["Ga", 0.6667, 0.8333, 0.2196], ["Ga", 0.5, 0.0, 0.2196], ["Ga", 0.6667, 0.3333, 0.2196], ["Ga", 0.8333, 0.6667, 0.2196], ["Ga", 0.8333, 0.1667, 0.2196], ["N", 0.1667, 0.6667, 0.2331], ["N", 0.3333, 1.0, 0.2331], ["N", 0.1667, 0.1667, 0.2331], ["N", 0.3333, 0.5, 0.2331], ["N", 0.5, 0.8333, 0.2331], ["N", 0.5, 0.3333, 0.2331], ["N", 0.6667, 0.6667, 0.2331], ["N", 0.8333, 1.0, 0.2331], ["N", 0.6667, 0.1667, 0.2331], ["N", 0.8333, 0.5, 0.2331], ["N", 0.0, 0.8333, 0.2331], ["N", 1.0, 0.3333, 0.2331], ["H", 0.3333, 1.0, 0.2546], ["H", 0.1667, 0.1667, 0.2546], ["H", 0.3333, 0.5, 0.2546], ["H", 0.5, 0.8333, 0.2546], ["H", 0.6667, 0.6667, 0.2546], ["H", 0.6667, 0.1667, 0.2546], ["H", 0.8333, 0.5, 0.2546], ["H", 0.0, 0.8333, 0.2546], ["H", 1.0, 0.3333, 0.2546], ["Tm", 0.2987, 0.8263, 0.8818], ["Tm", 0.2232, 0.2646, 0.8865], ["Tm", 0.9454, 0.2729, 0.8331], ["O", 0.4548, 0.3072, 0.6851], ["Tm", 0.2789, 0.5281, 0.9364], ["O", 0.4233, 0.8521, 0.7901], ["O", 0.9719, 0.959, 0.906], ["Sc", 0.7914, 0.7444, 0.8135], ["O", 0.1339, 0.3622, 0.6278], ["O", 0.1572, 0.8146, 0.6309], ["O", 0.1953, 0.0171, 0.8041], ["O", 0.844, 0.8622, 0.6846], ["Sc", 0.8736, 0.9983, 0.8736], ["N", 0.7993, 0.5735, 0.802], ["Tm", 0.7789, 0.4121, 0.8868], ["N", 0.8257, 0.3904, 0.8434], ["O", 0.1217, 0.6904, 0.6818], ["Tm", 0.982, 0.7899, 0.88], ["Tm", 0.6743, 0.154, 0.6555], ["N", 0.4294, 0.3849, 0.6288], ["O", 0.0977, 0.7162, 0.7881], ["O", 0.9916, 0.9856, 0.9622], ["Tm", 0.1864, 0.7254, 0.725], ["Tm", 0.1195, 0.4236, 0.7778], ["O", 0.3456, 0.6877, 0.9047], ["N", 0.2001, 0.3596, 0.6878], ["Tm", 0.9153, 0.5223, 0.6643], ["Sc", 0.7168, 0.3545, 0.8064], ["O", 0.4478, 0.9516, 0.8472], ["O", 0.076, 0.037, 0.742], ["O", 0.483, 0.554, 0.9234], ["Sc", 0.6476, 0.5254, 0.9305], ["Tm", 0.9038, 0.0566, 0.7594], ["O", 0.9787, 0.7339, 0.7363], ["O", 0.9018, 0.3815, 0.7903], ["N", 0.8958, 0.8705, 0.8465], ["Tm", 0.34, 0.1674, 0.6509], ["O", 0.6704, 0.957, 0.7591], ["O", 0.2751, 0.9594, 0.7493], ["N", 0.4082, 0.3016, 0.7434], ["O", 0.3515, 0.6891, 0.6334], ["Sc", 0.946, 0.2969, 0.9328], ["N", 0.1226, 0.7488, 0.85], ["O", 0.7023, 0.4255, 0.7563], ["O", 0.2781, 0.1252, 0.9055], ["N", 0.6741, 0.9039, 0.8985], ["O", 0.5315, 0.1603, 0.7888], ["Sc", 0.0236, 0.3473, 0.7086], ["Sc", 0.1401, 0.9954, 0.9365], ["O", 0.233, 0.9924, 0.6807], ["Tm", 0.3283, 0.8486, 0.6578], ["N", 0.0406, 0.4882, 0.9548], ["Sc", 0.0725, 0.8851, 0.7673], ["Tm", 0.0116, 0.1957, 0.6545], ["Tm", 0.4087, 0.4508, 0.7121], ["N", 0.846, 0.611, 0.908], ["O", 0.3773, 0.4589, 0.8685], ["Tm", 0.6051, 0.3223, 0.719], ["Tm", 0.5809, 0.5129, 0.7736], ["O", 0.5958, 0.3437, 0.9111], ["Tm", 0.9173, 0.547, 0.7624], ["Sc", 0.038, 0.0449, 0.8216], ["N", 0.5694, 0.1157, 0.7186], ["Tm", 0.4908, 0.7297, 0.761], ["N", 0.5905, 0.632, 0.7349], ["Sc", 0.4962, 0.6611, 0.8865], ["Sc", 0.8292, 0.9603, 0.9391], ["O", 0.716, 0.3616, 0.6346], ["Tm", 0.6879, 0.8237, 0.6557], ["Tm", 0.3652, 0.5154, 0.826], ["O", 0.4526, 0.3843, 0.8084], ["O", 0.1399, 0.4809, 0.822], ["Tm", 0.3229, 0.491, 0.6508], ["N", 0.4599, 0.0598, 0.6345], ["O", 0.1447, 0.8254, 0.9091], ["O", 0.4657, 0.7109, 0.8471], ["O", 0.5833, 0.9266, 0.6718], ["N", 0.6722, 0.5009, 0.9728], ["N", 0.7991, 0.0821, 0.6328], ["Tm", 0.6582, 0.9896, 0.7142], ["O", 0.5004, 0.0294, 0.9613], ["O", 0.8163, 0.2505, 0.8983], ["Tm", 0.5143, 0.8724, 0.9388], ["O", 0.3075, 0.1498, 0.9609], ["O", 0.464, 0.9943, 0.9063], ["O", 0.7577, 0.0628, 0.8415], ["O", 0.1334, 0.3275, 0.9184], ["O", 0.6615, 0.8247, 0.9611], ["O", 0.355, 0.7028, 0.9624], ["Tm", 0.0216, 0.6615, 0.9385], ["Tm", 0.0272, 0.8659, 0.658], ["N", 0.0866, 0.0568, 0.6347], ["N", 0.7541, 0.5051, 0.6911], ["Tm", 0.2684, 0.8717, 0.8161], ["O", 0.3386, 0.5238, 0.7764], ["O", 0.9081, 0.3275, 0.673], ["N", 0.8316, 0.1313, 0.9561], ["O", 0.4102, 0.8096, 0.7286], ["O", 0.6017, 0.7072, 0.7997], ["O", 0.1314, 0.8374, 0.963], ["Tm", 0.2649, 0.1043, 0.7201], ["Sc", 0.6254, 0.4872, 0.6556], ["O", 0.8863, 0.1456, 0.7199], ["Tm", 0.5742, 0.8875, 0.8223], ["Tm", 0.6395, 0.0643, 0.8799], ["Tm", 0.3684, 0.2024, 0.7856], ["N", 0.0739, 0.5049, 0.7382], ["O", 0.9149, 0.9023, 0.7871], ["Tm", 0.7869, 0.6914, 0.7137], ["Tm", 0.4537, 0.1535, 0.9309], ["Sc", 0.4837, 0.0095, 0.7575], ["N", 0.8193, 0.6747, 0.6377], ["Sc", 0.9993, 0.5796, 0.8252], ["N", 0.0561, 0.1741, 0.8541], ["O", 0.0165, 0.2001, 0.7924], ["O", 0.5388, 0.6075, 0.67]]}, "structure_after_r2scan": {"lattice_angstrom": [[9.567, 5.524, 0.0], [-9.567, 5.524, 0.0], [0.0, 0.0, 47.316]], "sites_fractional": [["Ga", 0.0018, 0.5014, 0.5851], ["Ga", 0.1641, 0.8353, 0.5931], ["Ga", 0.0168, 0.0083, 0.5963], ["Ga", 0.1595, 0.3344, 0.5905], ["Ga", 0.338, 0.6717, 0.5938], ["Ga", 0.344, 0.1922, 0.5907], ["Ga", 0.4913, 0.4837, 0.5935], ["Ga", 0.6715, 0.8447, 0.5873], ["Ga", 0.4911, 0.0136, 0.5972], ["Ga", 0.6766, 0.3363, 0.5948], ["Ga", 0.8299, 0.6712, 0.5979], ["Ga", 0.8256, 0.1501, 0.5954], ["N", 0.1716, 0.6695, 0.579], ["N", 0.3271, 0.0081, 0.5797], ["N", 0.1706, 0.1755, 0.578], ["N", 0.3325, 0.5028, 0.5796], ["N", 0.5004, 0.8447, 0.5809], ["N", 0.5181, 0.339, 0.5765], ["N", 0.6577, 0.665, 0.5814], ["N", 0.8459, 0.0005, 0.578], ["N", 0.6667, 0.166, 0.5808], ["N", 0.8364, 0.5076, 0.5802], ["N", 0.9966, 0.8333, 0.5805], ["N", 0.988, 0.3271, 0.5784], ["Ga", 0.1691, 0.6691, 0.5374], ["Ga", 0.3329, 0.0012, 0.5387], ["Ga", 0.1664, 0.1663, 0.5376], ["Ga", 0.3339, 0.5007, 0.5383], ["Ga", 0.499, 0.8358, 0.5385], ["Ga", 0.5024, 0.3336, 0.5368], ["Ga", 0.6657, 0.6651, 0.5388], ["Ga", 0.8372, 0.0018, 0.5375], ["Ga", 0.6663, 0.1665, 0.5394], ["Ga", 0.8307, 0.5009, 0.5382], ["Ga", 0.9988, 0.8337, 0.5394], ["Ga", 0.9977, 0.3303, 0.5372], ["N", 0.0, 0.5, 0.5246], ["N", 0.1667, 0.8333, 0.5246], ["N", 0.0, 0.0, 0.5246], ["N", 0.1667, 0.3333, 0.5246], ["N", 0.3333, 0.6667, 0.5246], ["N", 0.3333, 0.1667, 0.5246], ["N", 0.5, 0.5, 0.5246], ["N", 0.6667, 0.8333, 0.5246], ["N", 0.5, 0.0, 0.5246], ["N", 0.6667, 0.3333, 0.5246], ["N", 0.8333, 0.6667, 0.5246], ["N", 0.8333, 0.1667, 0.5246], ["Ga", 0.0, 0.5, 0.4832], ["Ga", 0.1667, 0.8333, 0.4832], ["Ga", 0.0, 0.0, 0.4832], ["Ga", 0.1667, 0.3333, 0.4832], ["Ga", 0.3333, 0.6667, 0.4832], ["Ga", 0.3333, 0.1667, 0.4832], ["Ga", 0.5, 0.5, 0.4832], ["Ga", 0.6667, 0.8333, 0.4832], ["Ga", 0.5, 0.0, 0.4832], ["Ga", 0.6667, 0.3333, 0.4832], ["Ga", 0.8333, 0.6667, 0.4832], ["Ga", 0.8333, 0.1667, 0.4832], ["N", 0.1667, 0.6667, 0.4697], ["N", 0.3333, 1.0, 0.4697], ["N", 0.1667, 0.1667, 0.4697], ["N", 0.3333, 0.5, 0.4697], ["N", 0.5, 0.8333, 0.4697], ["N", 0.5, 0.3333, 0.4697], ["N", 0.6667, 0.6667, 0.4697], ["N", 0.8333, 1.0, 0.4697], ["N", 0.6667, 0.1667, 0.4697], ["N", 0.8333, 0.5, 0.4697], ["N", 0.0, 0.8333, 0.4697], ["N", 1.0, 0.3333, 0.4697], ["Ga", 0.1667, 0.6667, 0.4283], ["Ga", 0.3333, 1.0, 0.4283], ["Ga", 0.1667, 0.1667, 0.4283], ["Ga", 0.3333, 0.5, 0.4283], ["Ga", 0.5, 0.8333, 0.4283], ["Ga", 0.5, 0.3333, 0.4283], ["Ga", 0.6667, 0.6667, 0.4283], ["Ga", 0.8333, 1.0, 0.4283], ["Ga", 0.6667, 0.1667, 0.4283], ["Ga", 0.8333, 0.5, 0.4283], ["Ga", 0.0, 0.8333, 0.4283], ["Ga", 1.0, 0.3333, 0.4283], ["N", 0.0, 0.5, 0.4148], ["N", 0.1667, 0.8333, 0.4148], ["N", 0.0, 0.0, 0.4148], ["N", 0.1667, 0.3333, 0.4148], ["N", 0.3333, 0.6667, 0.4148], ["N", 0.3333, 0.1667, 0.4148], ["N", 0.5, 0.5, 0.4148], ["N", 0.6667, 0.8333, 0.4148], ["N", 0.5, 0.0, 0.4148], ["N", 0.6667, 0.3333, 0.4148], ["N", 0.8333, 0.6667, 0.4148], ["N", 0.8333, 0.1667, 0.4148], ["Ga", 0.0, 0.5, 0.3734], ["Ga", 0.1667, 0.8333, 0.3734], ["Ga", 0.0, 0.0, 0.3734], ["Ga", 0.1667, 0.3333, 0.3734], ["Ga", 0.3333, 0.6667, 0.3734], ["Ga", 0.3333, 0.1667, 0.3734], ["Ga", 0.5, 0.5, 0.3734], ["Ga", 0.6667, 0.8333, 0.3734], ["Ga", 0.5, 0.0, 0.3734], ["Ga", 0.6667, 0.3333, 0.3734], ["Ga", 0.8333, 0.6667, 0.3734], ["Ga", 0.8333, 0.1667, 0.3734], ["N", 0.1667, 0.6667, 0.3599], ["N", 0.3333, 1.0, 0.3599], ["N", 0.1667, 0.1667, 0.3599], ["N", 0.3333, 0.5, 0.3599], ["N", 0.5, 0.8333, 0.3599], ["N", 0.5, 0.3333, 0.3599], ["N", 0.6667, 0.6667, 0.3599], ["N", 0.8333, 1.0, 0.3599], ["N", 0.6667, 0.1667, 0.3599], ["N", 0.8333, 0.5, 0.3599], ["N", 0.0, 0.8333, 0.3599], ["N", 1.0, 0.3333, 0.3599], ["H", 0.3333, 1.0, 0.3383], ["H", 0.1667, 0.1667, 0.3383], ["H", 0.3333, 0.5, 0.3383], ["H", 0.5, 0.8333, 0.3383], ["H", 0.6667, 0.6667, 0.3383], ["H", 0.6667, 0.1667, 0.3383], ["H", 0.8333, 0.5, 0.3383], ["H", 0.0, 0.8333, 0.3383], ["H", 1.0, 0.3333, 0.3383], ["Ga", 0.0106, 0.4934, 0.9963], ["Ga", 0.1597, 0.8283, 0.001], ["Ga", 0.9922, 0.9908, 0.0007], ["Ga", 0.1661, 0.3283, 0.0065], ["Ga", 0.3383, 0.6749, 0.0009], ["Ga", 0.3269, 0.1569, 0.9995], ["Ga", 0.5209, 0.497, 0.9994], ["Ga", 0.666, 0.8328, 0.0006], ["Ga", 0.5003, 0.0073, 0.9997], ["Ga", 0.6709, 0.3489, 0.9997], ["Ga", 0.819, 0.6489, 0.0009], ["Ga", 0.8316, 0.159, 0.9958], ["N", 0.1671, 0.6632, 0.0135], ["N", 0.3281, 0.9939, 0.0141], ["N", 0.1624, 0.1595, 0.0138], ["N", 0.3411, 0.4985, 0.0099], ["N", 0.5036, 0.8405, 0.014], ["N", 0.492, 0.3218, 0.0145], ["N", 0.6652, 0.669, 0.0155], ["N", 0.8311, 0.9982, 0.0142], ["N", 0.6715, 0.1756, 0.0115], ["N", 0.8478, 0.4986, 0.014], ["N", 0.9891, 0.8227, 0.014], ["N", 0.9987, 0.3267, 0.0134], ["Ga", 0.1653, 0.6657, 0.0544], ["Ga", 0.3331, 0.999, 0.0548], ["Ga", 0.1663, 0.1639, 0.0554], ["Ga", 0.3364, 0.5015, 0.0546], ["Ga", 0.5015, 0.8356, 0.0548], ["Ga", 0.499, 0.3312, 0.0551], ["Ga", 0.6673, 0.6681, 0.0557], ["Ga", 0.8329, 0.0004, 0.0546], ["Ga", 0.6682, 0.1686, 0.0534], ["Ga", 0.836, 0.5, 0.0547], ["Ga", 0.9979, 0.8314, 0.0548], ["Ga", 0.9968, 0.3325, 0.0547], ["N", 0.0, 0.5, 0.0684], ["N", 0.1667, 0.8333, 0.0684], ["N", 0.0, 0.0, 0.0684], ["N", 0.1667, 0.3333, 0.0684], ["N", 0.3333, 0.6667, 0.0684], ["N", 0.3333, 0.1667, 0.0684], ["N", 0.5, 0.5, 0.0684], ["N", 0.6667, 0.8333, 0.0684], ["N", 0.5, 0.0, 0.0684], ["N", 0.6667, 0.3333, 0.0684], ["N", 0.8333, 0.6667, 0.0684], ["N", 0.8333, 0.1667, 0.0684], ["Ga", 0.0, 0.5, 0.1098], ["Ga", 0.1667, 0.8333, 0.1098], ["Ga", 0.0, 0.0, 0.1098], ["Ga", 0.1667, 0.3333, 0.1098], ["Ga", 0.3333, 0.6667, 0.1098], ["Ga", 0.3333, 0.1667, 0.1098], ["Ga", 0.5, 0.5, 0.1098], ["Ga", 0.6667, 0.8333, 0.1098], ["Ga", 0.5, 0.0, 0.1098], ["Ga", 0.6667, 0.3333, 0.1098], ["Ga", 0.8333, 0.6667, 0.1098], ["Ga", 0.8333, 0.1667, 0.1098], ["N", 0.1667, 0.6667, 0.1233], ["N", 0.3333, 1.0, 0.1233], ["N", 0.1667, 0.1667, 0.1233], ["N", 0.3333, 0.5, 0.1233], ["N", 0.5, 0.8333, 0.1233], ["N", 0.5, 0.3333, 0.1233], ["N", 0.6667, 0.6667, 0.1233], ["N", 0.8333, 1.0, 0.1233], ["N", 0.6667, 0.1667, 0.1233], ["N", 0.8333, 0.5, 0.1233], ["N", 0.0, 0.8333, 0.1233], ["N", 1.0, 0.3333, 0.1233], ["Ga", 0.1667, 0.6667, 0.1647], ["Ga", 0.3333, 1.0, 0.1647], ["Ga", 0.1667, 0.1667, 0.1647], ["Ga", 0.3333, 0.5, 0.1647], ["Ga", 0.5, 0.8333, 0.1647], ["Ga", 0.5, 0.3333, 0.1647], ["Ga", 0.6667, 0.6667, 0.1647], ["Ga", 0.8333, 1.0, 0.1647], ["Ga", 0.6667, 0.1667, 0.1647], ["Ga", 0.8333, 0.5, 0.1647], ["Ga", 0.0, 0.8333, 0.1647], ["Ga", 1.0, 0.3333, 0.1647], ["N", 0.0, 0.5, 0.1782], ["N", 0.1667, 0.8333, 0.1782], ["N", 0.0, 0.0, 0.1782], ["N", 0.1667, 0.3333, 0.1782], ["N", 0.3333, 0.6667, 0.1782], ["N", 0.3333, 0.1667, 0.1782], ["N", 0.5, 0.5, 0.1782], ["N", 0.6667, 0.8333, 0.1782], ["N", 0.5, 0.0, 0.1782], ["N", 0.6667, 0.3333, 0.1782], ["N", 0.8333, 0.6667, 0.1782], ["N", 0.8333, 0.1667, 0.1782], ["Ga", 0.0, 0.5, 0.2196], ["Ga", 0.1667, 0.8333, 0.2196], ["Ga", 0.0, 0.0, 0.2196], ["Ga", 0.1667, 0.3333, 0.2196], ["Ga", 0.3333, 0.6667, 0.2196], ["Ga", 0.3333, 0.1667, 0.2196], ["Ga", 0.5, 0.5, 0.2196], ["Ga", 0.6667, 0.8333, 0.2196], ["Ga", 0.5, 0.0, 0.2196], ["Ga", 0.6667, 0.3333, 0.2196], ["Ga", 0.8333, 0.6667, 0.2196], ["Ga", 0.8333, 0.1667, 0.2196], ["N", 0.1667, 0.6667, 0.2331], ["N", 0.3333, 1.0, 0.2331], ["N", 0.1667, 0.1667, 0.2331], ["N", 0.3333, 0.5, 0.2331], ["N", 0.5, 0.8333, 0.2331], ["N", 0.5, 0.3333, 0.2331], ["N", 0.6667, 0.6667, 0.2331], ["N", 0.8333, 1.0, 0.2331], ["N", 0.6667, 0.1667, 0.2331], ["N", 0.8333, 0.5, 0.2331], ["N", 0.0, 0.8333, 0.2331], ["N", 1.0, 0.3333, 0.2331], ["H", 0.3333, 1.0, 0.2546], ["H", 0.1667, 0.1667, 0.2546], ["H", 0.3333, 0.5, 0.2546], ["H", 0.5, 0.8333, 0.2546], ["H", 0.6667, 0.6667, 0.2546], ["H", 0.6667, 0.1667, 0.2546], ["H", 0.8333, 0.5, 0.2546], ["H", 0.0, 0.8333, 0.2546], ["H", 1.0, 0.3333, 0.2546], ["Tm", 0.3001, 0.8135, 0.88], ["Tm", 0.2188, 0.2565, 0.8855], ["Tm", 0.9393, 0.2588, 0.8321], ["O", 0.451, 0.2915, 0.6845], ["Tm", 0.2797, 0.5185, 0.9374], ["O", 0.4165, 0.8343, 0.7895], ["O", 0.9657, 0.9471, 0.9063], ["Sc", 0.7809, 0.7261, 0.813], ["O", 0.1212, 0.344, 0.6279], ["O", 0.1482, 0.7974, 0.6309], ["O", 0.1831, 0.9993, 0.8046], ["O", 0.8341, 0.8497, 0.6843], ["Sc", 0.8643, 0.9815, 0.8733], ["N", 0.7948, 0.5576, 0.8026], ["Tm", 0.7671, 0.403, 0.886], ["N", 0.819, 0.3737, 0.8428], ["O", 0.1187, 0.6695, 0.6812], ["Tm", 0.9817, 0.7801, 0.8794], ["Tm", 0.6652, 0.1357, 0.656], ["N", 0.4138, 0.3556, 0.6264], ["O", 0.0898, 0.7014, 0.7873], ["O", 0.9861, 0.9742, 0.9624], ["Tm", 0.1784, 0.7093, 0.7247], ["Tm", 0.1151, 0.4053, 0.7776], ["O", 0.34, 0.6775, 0.9062], ["N", 0.1914, 0.3411, 0.6872], ["Tm", 0.9115, 0.5053, 0.6635], ["Sc", 0.7087, 0.3376, 0.8058], ["O", 0.4441, 0.9464, 0.8462], ["O", 0.0735, 0.0248, 0.7428], ["O", 0.4857, 0.5542, 0.9242], ["Sc", 0.6514, 0.526, 0.931], ["Tm", 0.8975, 0.0403, 0.759], ["O", 0.9743, 0.719, 0.7358], ["O", 0.9008, 0.3687, 0.7906], ["N", 0.8834, 0.8516, 0.8462], ["Tm", 0.3301, 0.1463, 0.6515], ["O", 0.6638, 0.9404, 0.759], ["O", 0.2712, 0.9489, 0.7508], ["N", 0.4042, 0.2871, 0.7431], ["O", 0.349, 0.6748, 0.6331], ["Sc", 0.945, 0.2926, 0.9325], ["N", 0.1175, 0.7333, 0.8494], ["O", 0.6927, 0.4018, 0.7577], ["O", 0.2722, 0.1197, 0.906], ["N", 0.6707, 0.8977, 0.8995], ["O", 0.521, 0.1397, 0.7889], ["Sc", 0.0173, 0.3325, 0.7081], ["Sc", 0.1329, 0.9839, 0.9358], ["O", 0.2224, 0.9716, 0.6808], ["Tm", 0.3237, 0.8316, 0.658], ["N", 0.0427, 0.4767, 0.9565], ["Sc", 0.0647, 0.8679, 0.7674], ["Tm", 0.0018, 0.1761, 0.6548], ["Tm", 0.4024, 0.4352, 0.7115], ["N", 0.8496, 0.6022, 0.9089], ["O", 0.3779, 0.4532, 0.8682], ["Tm", 0.6008, 0.3061, 0.719], ["Tm", 0.5689, 0.4917, 0.7734], ["O", 0.5888, 0.3427, 0.912], ["Tm", 0.91, 0.5288, 0.7619], ["Sc", 0.0267, 0.0278, 0.821], ["N", 0.5647, 0.0982, 0.718], ["Tm", 0.4833, 0.7133, 0.7606], ["N", 0.5861, 0.6162, 0.7348], ["Sc", 0.4898, 0.6518, 0.8866], ["Sc", 0.8262, 0.9557, 0.9389], ["O", 0.7103, 0.3506, 0.6344], ["Tm", 0.6749, 0.7964, 0.6552], ["Tm", 0.366, 0.5109, 0.8253], ["O", 0.4432, 0.3648, 0.8087], ["O", 0.1389, 0.4646, 0.8216], ["Tm", 0.3127, 0.4707, 0.6496], ["N", 0.4533, 0.044, 0.6354], ["O", 0.1496, 0.823, 0.9081], ["O", 0.4479, 0.7058, 0.8487], ["O", 0.5728, 0.9061, 0.6711], ["N", 0.6705, 0.4973, 0.9733], ["N", 0.7894, 0.0662, 0.6321], ["Tm", 0.6524, 0.9696, 0.7136], ["O", 0.4995, 0.0249, 0.9614], ["O", 0.8042, 0.2456, 0.9], ["Tm", 0.5093, 0.8648, 0.9383], ["O", 0.3033, 0.1391, 0.9613], ["O", 0.4598, 0.9863, 0.9057], ["O", 0.7527, 0.0488, 0.842], ["O", 0.1324, 0.3231, 0.9178], ["O", 0.6601, 0.8221, 0.9616], ["O", 0.351, 0.6974, 0.9629], ["Tm", 0.0349, 0.6546, 0.937], ["Tm", 0.017, 0.8498, 0.6575], ["N", 0.0815, 0.0427, 0.6349], ["N", 0.7507, 0.492, 0.6906], ["Tm", 0.2624, 0.8583, 0.8147], ["O", 0.3359, 0.5056, 0.7758], ["O", 0.8967, 0.31, 0.6729], ["N", 0.8384, 0.1301, 0.9571], ["O", 0.4035, 0.7953, 0.7285], ["O", 0.5845, 0.6857, 0.8018], ["O", 0.1235, 0.8249, 0.9633], ["Tm", 0.2591, 0.0878, 0.7202], ["Sc", 0.6181, 0.4654, 0.6555], ["O", 0.8821, 0.1308, 0.7193], ["Tm", 0.5674, 0.8759, 0.8221], ["Tm", 0.6374, 0.0587, 0.8794], ["Tm", 0.3571, 0.1823, 0.7854], ["N", 0.0686, 0.4881, 0.7377], ["O", 0.9043, 0.8836, 0.7865], ["Tm", 0.7825, 0.6789, 0.7133], ["Tm", 0.4492, 0.1464, 0.9302], ["Sc", 0.4785, 0.9939, 0.7572], ["N", 0.8033, 0.6666, 0.6373], ["Sc", 0.9905, 0.5646, 0.8243], ["N", 0.0466, 0.1557, 0.8542], ["O", 0.0096, 0.1816, 0.7926], ["O", 0.5274, 0.5824, 0.6694]]}, "definitions": "The barrier for holes is the channel's valence edge less the insulator's, and that for electrons is the insulator's conduction edge less the channel's. By our own rule, the glass's valence edge passes over one filled level for every 20 anions, which in oxides usually puts it 0.2 to 0.7 eV under the highest, and with nitrogen can put it further. Its conduction edge passes over up to as many empty levels that are spread over fewer than ten atoms.", "run_times": ["r²SCAN and HSE06 on the channel's crystal in our DFT code (4 atoms): 11 s on 16 vCPUs (Intel Xeon).", "melt, quench and vibrations of the glass with PET-MAD, 6 runs (106 atoms): 670 to 1,798 s each on 4 vCPUs (AMD EPYC, Intel Xeon).", "r²SCAN relaxation of the glass in our DFT code, 6 runs (106 atoms): 240 to 639 s each on 16 vCPUs (Intel Xeon).", "levels of the glass in our DFT code, once with HSE06 and twice with dielectric-dependent PBE0, 6 runs (106 atoms): 385 to 1,136 s each on 16 vCPUs (Intel Xeon).", "melt and quench of the insulator on the channel with PET-MAD, 10 runs (284 atoms): 977 to 1,979 s each on 16 vCPUs (AMD EPYC, Intel Xeon).", "r²SCAN relaxation of the stack in our DFT code, 10 runs (374 atoms): 636 to 2,312 s each on 16 vCPUs (Intel Xeon)."]}